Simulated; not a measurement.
{"formula": "Ag2ZnSiO4", "space_group": "I-4", "property": "lattice thermal conductivity", "of": {"temperature_K": 300}, "method": {"name": "the phonons' Boltzmann equation by relaxation times, with three-phonon and isotope scattering, and wave-like tunnelling between branches, on forces from r²SCAN", "program": "The DFT code and phono3py 4.13, with our own scripts for the force constants", "known_error": "In our tests near 300 K, some in PBEsol, crystals that were too anharmonic for this method or had imaginary modes came out at 0.3 to 4 times the measured value."}, "notes": ["The crystal is taken as perfectly ordered, and any mixing of its elements on one kind of site, as in a solid solution, would usually lower the conductivity, and greatly if their masses differ widely.", "An element's sites are numbered in the order in which the structure lists them.", "Wavevectors q are in the reciprocal axes of the conventional cell.", "The remaining notes are on the crystal's structure and ground state.", "r²SCAN puts Cu's and Ag's filled d levels too high, so such a compound's gap is typically 0.8 to 1.5 eV too narrow, and can close."], "caution": "Some of these results are doubtful; see the notes after them.", "values": {"conductivity_W_per_m_K": null}, "structure": {"cell": {"a": 4.996, "c": 8.272}, "sites": [["Ag", "2a", 0, 0, 0], ["Ag", "2c", 0, 0.5, 0.25], ["Zn", "2b", 0, 0, 0.5], ["Si", "2d", 0, 0.5, 0.75], ["O", "8g", 0.1519, 0.2773, 0.6376]], "relaxed_in": "r²SCAN", "starting_structure": "a calculated one from the Alexandria database"}, "ground_state": {"method": "r²SCAN", "program": "dft", "energy_above_hull_meV_per_atom": 14, "magnetic_order": "none"}, "notes_on_the_results": {"notes": ["The conductivity isn't settled, since the fitted force constants give imaginary phonons, among them a long sound wave of 4i cm⁻¹ at q = (0, 0, 1/7) (in the Brillouin zone of I-4), moving the atoms mostly perpendicular to c, with 60% of its kinetic energy on Ag (30% on Ag2 and 29% on Ag1), 17% on O and 16% on Zn, which may be the fit's error or a real instability.", "With the imaginary modes simply left out, phono3py gives 1.1 W/(m K) at 300 K, as a mean over directions, with principal values from 0.87 to 1.2. That is by relaxation times and tunnelling, and without four-phonon scattering. It may be far off, and counts as no value. In our test in DFT, five real crystals with modes of up to 110i cm⁻¹ came out at 0.3 to 1.9 times their measured conductivities.", "A separate calculation of its harmonic spectrum, by frozen waves, found no imaginary mode at its own wavevectors."]}, "run_times": {"this_property": ["Drawing of randomly displaced supercells: 2 s on 4 vCPUs (AMD EPYC).", "r²SCAN single point, 158 runs: from 10 s (24 atoms, 16 k-points) to 32 s (40 atoms, 12 k-points) on 4 vCPUs (AMD EPYC), summing to 55 min.", "r²SCAN single point, 24 runs: from 10 s (24 atoms, 50 k-points) to 32 s (40 atoms, 16 k-points) on 16 vCPUs, summing to 6.2 min.", "r²SCAN DFPT permittivity and Born charges with their ground state (8 atoms, 245 k-points, further k-points of its own for the field's response): 23 s on 16 vCPUs (AMD EPYC).", "phono3py, harmonic phonons, after a fit of force constants to given forces (8 atoms, 1,694 q-points): 39 s on 16 vCPUs (Intel Xeon).", "phono3py, phonon Boltzmann transport by relaxation times with three-phonon scattering, after a fit of force constants to given forces (8 atoms, 1,694 q-points): 3.3 min on 16 vCPUs (Intel Xeon).", "Together these used 6.5 vCPU-hours."]}}